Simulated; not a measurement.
{"formula": "LiRaAgAs2", "space_group": "I-4m2", "property": "band gap", "method": {"name": "HSE06, without phonons or spin–orbit coupling, but for the values that name the coupling", "program": "dft", "known_error": "In our tests HSE06 closed several narrow gaps, of up to 0.3 eV, and an optical one of 0.75 eV. A zero can also be false where the real crystal has a lower symmetry."}, "notes": ["The remaining notes are on the crystal's structure and ground state.", "Nearly all the compounds of Ra from which the hull is built are copies of like elements' compounds, so a missing competing phase is likelier than usual."], "structure": {"cell": {"a": 4.684, "c": 10.812}, "sites": [["Li", "2a", 0, 0, 0], ["Ra", "2c", 0, 0.5, 0.25], ["Ag", "2b", 0, 0, 0.5], ["As", "4f", 0, 0.5, 0.6305]], "relaxed_in": "r²SCAN", "starting_structure": "a guess, made by putting other elements into another crystal's structure, with its cell estimated from like compounds, by learned potentials and a fit to DFT's volumes"}, "values": {"band_gap_eV": 0.0, "band_gap_with_spin_orbit_eV": 0.0}, "ground_state": {"method": "r²SCAN", "program": "dft", "energy_above_hull_meV_per_atom": 0, "band_gap_eV": 0.0, "band_gap_with_spin_orbit_eV": 0.0, "magnetic_order": "none"}, "notes_on_the_results": {"notes": ["The valence and conduction bands overlap, by at least 0.08 eV.", "When HSE06 is made self-consistent with spin–orbit coupling, any gap is still under 0.05 eV."]}, "run_times": {"this_property": ["HSE06 single point with band energies (5 atoms, 147 k-points, bands at 3 k-points): 19 s on 16 vCPUs (Intel Xeon).", "HSE06+SOC single point with band energies (5 atoms, 147 k-points, bands at 1 k-point): 33 min on 32 vCPUs (Intel Xeon).", "Together these used 18 vCPU-hours."]}}